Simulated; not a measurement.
{"formula": "ZrC5H5Br3", "space_group": "P-1", "property": "Seebeck coefficient against doping and temperature", "of": {"carriers": "electrons"}, "method": {"name": "Boltzmann equation at a constant relaxation time, on HSE06's bands with spin–orbit coupling, as our own script fitted them to its levels and r²SCAN's", "program": "The DFT code and BoltzTraP2 26.3.1", "known_error": "In our only tests with gaps over 1 eV in r²SCAN, on three oxides and TiCoSb, whose gaps reach 2.2 eV, it fell short of all 14 measured coefficients, typically by a third. Our checks add no k-points between the lines that a note describes, so a value can occasionally be off by several times what they show, above all where many bands cross near an edge, as in a supercell."}, "notes": ["Each mass is that of one parabolic band with as many electrons and the same conductivity or Seebeck coefficient.", "The values without an axis are for grains of all orientations side by side. In so low a symmetry the axes are the conductivity's principal ones, which are found anew at each doping and temperature.", "While one sign of carrier conducts, the coefficient depends on how the relaxation time changes with energy, and not on its length. The second set of values has scattering in proportion to the density of states, which in doped crystals missed measurements by more, nearly always falling short, and sometimes had the wrong sign.", "The highest power factor is sought among the dopings of 10¹⁷ to 10²¹ per cm³ that give the coefficient the carriers' own sign, and leave the Fermi level within 0.5 eV of the gap.", "Doping only moves the Fermi level in the static crystal's bands, which is crude at 10²¹ per cm³. Phonon drag and polarons are left out, and whether the crystal can be so doped or so heated isn't calculated.", "The remaining notes are on the crystal's structure and ground state.", "The gap in r²SCAN+rVV10 is typically 20 to 30% too narrow, by our tests."], "caution": "Some of these results are doubtful; see the notes after them.", "values": {"net_doping_per_cm3": [1e+18, 1e+19, 1e+20, 1e+21], "seebeck_coefficient_microvolt_per_K": {"300 K": [-772, -574, -375, -171], "600 K": [-788, -590, -390, -185], "900 K": [-791, -593, -394, -188]}, "seebeck_coefficient_with_scattering_by_density_of_states_microvolt_per_K": {"300 K": [-775, -576, -378, -177], "600 K": [-793, -594, -395, -190], "900 K": [-795, -597, -398, -192]}, "seebeck_coefficient_by_axis_microvolt_per_K": {"best conducting": {"300 K": [-768, -570, -370, -165], "600 K": [-781, -583, -384, -177], "900 K": [-786, -587, -388, -182]}, "second": {"300 K": [-773, -575, -376, -176], "600 K": [-796, -597, -398, -194], "900 K": [-798, -600, -400, -195]}, "third": {"300 K": [-787, -588, -389, -187], "600 K": [-798, -600, -401, -195], "900 K": [-798, -600, -400, -194]}}, "conductivity_over_relaxation_time_1e18_per_ohm_m_s": {"300 K": [0.0017, 0.017, 0.17, 1.5], "600 K": [0.001, 0.01, 0.1, 0.91], "900 K": [0.00071, 0.0071, 0.071, 0.64]}, "conductivity_over_relaxation_time_by_axis_1e18_per_ohm_m_s": {"best conducting": {"300 K": [0.0029, 0.029, 0.29, 2.6], "600 K": [0.0017, 0.017, 0.17, 1.5], "900 K": [0.0012, 0.012, 0.11, 1.0]}, "second": {"300 K": [0.0013, 0.013, 0.13, 1.2], "600 K": [0.00083, 0.0083, 0.083, 0.76], "900 K": [0.00061, 0.0061, 0.06, 0.55]}, "third": {"300 K": [0.00078, 0.0078, 0.077, 0.72], "600 K": [0.00052, 0.0052, 0.051, 0.48], "900 K": [0.00038, 0.0038, 0.038, 0.35]}}, "fermi_level_above_the_conduction_band_bottom_eV": {"300 K": [-0.19, -0.13, -0.07, -0.01], "600 K": [-0.42, -0.3, -0.18, -0.06], "900 K": [-0.66, -0.48, -0.3, -0.11]}, "conductivity_mass_in_electron_masses": {"300 K": [17, 17, 17, 19], "600 K": [28, 28, 28, 31], "900 K": [40, 40, 40, 44]}, "seebeck_mass_in_electron_masses": {"300 K": [8.7, 8.7, 8.6, 7.4], "600 K": [4.9, 4.9, 4.8, 4.2], "900 K": [3.3, 3.3, 3.3, 2.9]}, "highest_power_factor_over_relaxation_time_1e10_W_per_m_K2_s": {"300 K": 4.5, "600 K": 3.2, "900 K": 2.3}, "doping_at_that_power_factor_per_cm3": {"300 K": 8e+20, "600 K": 8e+20, "900 K": 8e+20}, "seebeck_coefficient_at_that_power_factor_microvolt_per_K": {"300 K": -196, "600 K": -203, "900 K": -206}, "gap_of_these_bands_eV": 3.33}, "structure": {"cell": {"a": 6.6, "b": 7.124, "c": 9.042, "alpha": 100.47, "beta": 92.26, "gamma": 102.87}, "sites": [["Zr", "2i", 0.2199, 0.4265, 0.3356], ["C", "2i", 0.0645, 0.8766, 0.7606], ["C", "2i", 0.083, 0.2945, 0.0643], ["C", "2i", 0.0909, 0.7377, 0.8496], ["C", "2i", 0.1262, 0.0724, 0.2092], ["C", "2i", 0.2188, 0.1796, 0.1022], ["H", "2i", 0.1105, 0.3907, 0.9843], ["H", "2i", 0.1719, 0.9346, 0.6843], ["H", "2i", 0.1913, 0.9702, 0.2593], ["H", "2i", 0.2219, 0.6703, 0.8517], ["H", "2i", 0.3673, 0.1755, 0.0572], ["Br", "2i", 0.0425, 0.322, 0.5987], ["Br", "2i", 0.4357, 0.6779, 0.1919], ["Br", "2i", 0.4684, 0.7241, 0.5783]], "relaxed_in": "r²SCAN+rVV10", "starting_structure": "a measured one from the Crystallography Open Database"}, "ground_state": {"method": "r²SCAN+rVV10", "program": "dft", "energy_above_hull_meV_per_atom": 88, "magnetic_order": "none"}, "notes_on_the_results": {"notes": ["The electrons are so heavy that they may hop rather than move in bands, which the calculation assumes.", "The bands are r²SCAN's, corrected by a fit to HSE06's own levels at 37 k-points. Near the edges the fit misses a point that is left out of it by about 2 meV, on average.", "The bands have a gap of 3.33 eV, against a gap of 2.58 eV in r²SCAN with spin–orbit coupling.", "Within 0.3 eV of their bottom, the conduction bands have minima at the zone-boundary point k = (0.5, 0, 0) (one valley) and at the zone-boundary point k = (0.5, 0, −0.5) (one valley, 0.04 eV higher). Here k is in the reciprocal axes of the conventional cell. Valleys with a barrier of under 15 meV between them count as one. Where two bands cross, the interpolation can make the crossing look like a valley.", "The sums count the calculated bands' states within 1.2 eV of the band edges, with BoltzTraP2's limit on the Fermi function's argument (fd._FD_XMAX) set to 60. For the second set, our script finds the mean squared velocity at each energy in bins of 0.005 meV, on up to eight randomly shifted k-meshes.", "BoltzTraP2 interpolated the bands from 603 k-points that symmetry leaves distinct, and misses further points near the edges by about 1 meV. The crystal's lattice planes lie up to 8.9 Å apart, so each k-point near a band edge was put on a line of 16 across the zone, at right angles to those planes. As a check, the sums were repeated with lines of half as many, and with a Fourier series that is smoother from one line to the next, each time with other random shifts. That changes the given tables of Seebeck coefficients and conductivities by 2% or less, with a coefficient's size taken as at least 86 μV/K and at most 500."]}, "run_times": {"this_property": ["r²SCAN single point, 2 runs (28 atoms): 5 s (30 k-points) and 12 s (100 k-points) on 16 vCPUs (AMD EPYC).", "r²SCAN single point with band energies, 3 runs (28 atoms, 30 k-points): from 7 s (bands at 15 k-points) to 14 s (bands at 114 k-points) on 16 vCPUs (AMD EPYC), summing to 30 s.", "r²SCAN+SOC single point with band energies, 4 runs (28 atoms, 30 k-points): from 17 s (bands at 7 k-points) to 35 s (bands at 51 k-points) on 16 vCPUs (AMD EPYC), summing to 1.8 min.", "Gaussian-process model of a hybrid's correction to the bands, 3 runs: 1 s each on 4 vCPUs (Intel Xeon), summing to 3 s.", "HSE06+SOC single point with band energies, 2 runs (28 atoms, 12 k-points, light settings): 1.8 min (bands at 12 k-points) and 2.5 min (bands at 18 k-points) on 16 vCPUs (AMD EPYC).", "r²SCAN+SOC single point with band energies, 5 runs (28 atoms, 30 k-points): from 1.9 min (bands at 106 k-points) to 4.7 min (bands at 107 k-points) on 16 vCPUs (Intel Xeon), summing to 13 min.", "BoltzTraP2, band interpolation and Boltzmann transport, 3 runs (28 atoms, 11 bands): from 9 s (303 irreducible k-points) to 16 s (603 irreducible k-points) on 4 vCPUs (AMD EPYC), summing to 40 s.", "BoltzTraP2, band interpolation and search for valleys (28 atoms, 11 bands, 78 irreducible k-points): 2 s on 4 vCPUs (AMD EPYC).", "Together these used 5.3 vCPU-hours."]}}